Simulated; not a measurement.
{"formula": "BaSrAuGeSi2", "space_group": "Fmmm", "property": "Bader charges", "method": {"name": "r²SCAN, with Bader's analysis of the density", "program": "our DFT code", "known_error": "In our tests on over 100 crystals, our DFT code's and VASP's mean charges of an element differed by 0.01 e in the median, and by about 0.3 e at most, in perchlorates, where our DFT code's match a calculation with all the electrons."}, "notes": ["A Bader charge is not an oxidation state: in a salt it's usually smaller, and in an alloy it also counts how the atoms share the space.", "Our own script averages the atoms' charges, and gives any maximum of the density on a bond between two like atoms of a non-metal or metalloid to those atoms.", "Electrons between the atoms, as in an electride, count as an atom's unless the density has a maximum there.", "The values leave out spin–orbit coupling."], "values": {"mean_charges_e": {"Ba": 1.28, "Sr": 1.4, "Au": -1.15, "Ge": -0.81, "Si": -0.36}, "mean_basin_volumes_Å3": {"Ba": 26.8, "Sr": 20.1, "Au": 30.1, "Ge": 27.2, "Si": 24.2}}, "structure": {"cell": {"a": 8.526, "b": 9.651, "c": 14.85}, "sites": [["Ba", "8f", 0.25, 0.25, 0.25], ["Sr", "8h", 0, 0.2454, 0], ["Au", "8i", 0, 0, 0.3432], ["Ge", "8i", 0, 0, 0.1619], ["Si", "16n", 0.2476, 0, 0.079]], "relaxed_in": "r²SCAN", "starting_structure": "a calculated one from the Open Quantum Materials Database"}, "ground_state": {"method": "r²SCAN", "program": "our DFT code", "energy_above_hull_meV_per_atom": 17, "magnetic_order": "none"}, "run_times": {"this_property": ["Our DFT code, r²SCAN single point with Bader charges (12 atoms, 288 k-points): 14 s on 16 vCPUs (Intel Xeon)."]}}